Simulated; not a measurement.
{"formula": "PaSiO4F", "space_group": "C2/m", "property": "refractive index and optical absorption", "method": {"name": "r²SCAN by independent particles, moved to HSE06's gap, without excitons, local fields, phonons or spin–orbit coupling", "program": "dft", "known_error": "In our tests on 54 crystals with direct gaps over 1.2 eV, it missed the refractive index measured below the gap by 3% on average, while Abbe numbers were about a quarter too high, and absorption near the edge was often only half the measured."}, "notes": ["If p, d or f levels of Pa form a band edge, spin–orbit coupling mixes them, which can brighten a weak or forbidden transition, though not one that parity forbids, and can shrink the spread between polarisations. r²SCAN misplaces the f levels of Pa, so the transitions from or to them are unreliable.", "The onsets share the error of HSE06's gap. In our three tests on gaps that end in an empty f level, HSE06 without spin–orbit coupling lay 0 to 1.1 eV above the measured optical gap.", "Coordinates of k are in the reciprocal axes of the conventional cell.", "The remaining notes are on the crystal's structure and ground state.", "Few compounds of Pa have been made, so a missing competing phase is likelier than usual.", "Where empty 5f levels set the gap, that in r²SCAN can be far narrower than a hybrid functional's, and we haven't tested it against measurement.", "With spin–orbit coupling a gap in r²SCAN is usually too narrow, so it needn't be nearer the real one than the gap without."], "caution": "Some of these results are doubtful; see the notes after them.", "values": {"refractive_index_at_long_wavelengths": 1.81, "electronic_permittivity": 3.28, "refractive_index_at_589_nm": 1.85, "refractive_index_at_589_nm_by_polarisation": {"along a": 1.83, "perpendicular to the ab plane": 1.85, "along b": 1.85}, "birefringence_at_long_wavelengths": 0.015, "birefringence_at_589_nm": 0.018, "abbe_number": 32, "onset_of_direct_absorption_at_1_per_μm_eV": 4.88, "onset_above_band_gap_eV": 0.24, "onset_of_direct_absorption_at_10_per_μm_eV": 5.02, "direct_absorption_at_589_nm_per_μm": 0, "efficiency_of_an_ideal_solar_cell_0.5_μm_thick_by_direct_absorption_percent": 0.0}, "structure": {"cell": {"a": 9.126, "b": 6.883, "c": 6.605, "beta": 107.45}, "sites": [["Pa", "4i", 0.2261, 0, 0.1407], ["Si", "4i", 0.3491, 0, 0.7194], ["O", "4i", 0.2571, 0, 0.4704], ["O", "4i", 0.4674, 0, 0.2406], ["O", "8j", 0.2, 0.3174, 0.1545], ["F", "4i", 0.0208, 0, 0.8281]], "relaxed_in": "r²SCAN", "starting_structure": "a calculated one from the Alexandria database"}, "ground_state": {"method": "r²SCAN", "program": "dft", "energy_above_hull_meV_per_atom": 19, "magnetic_order": "none"}, "notes_on_the_results": {"notes": ["Every transition is moved up by 1.45 eV, which makes the least direct gap 4.64 eV, as in HSE06. That is also its band gap.", "The transition across r²SCAN's least direct gap, at a point near k = (0, 0.15, 0), is forbidden or nearly so: its Kane energy 2|p|²/m is under 0.01 eV. No transition at that point up to 3.0 eV higher has a mean Kane energy of 1 eV.", "Some polarisation reaches 1 per μm at 4.85 eV, and at 5.04 eV all of them do, a spread of 0.19 eV. The first polarisation lies along b and the last at 24° from a, 90° apart.", "Up to 12 eV, the mean ε₂, smoothed by 0.1 eV, has peaks of 3.3 at 6.3 eV and 2.9 at 10.7 eV.", "Spin–orbit coupling, which is left out, narrows the least direct gap by 0.08 eV, and may move the onsets by as much."]}, "run_times": {"this_property": ["HSE06 single point with band energies (14 atoms, 30 k-points, bands at 8 k-points): 1.8 min on 16 vCPUs (Intel Xeon).", "r²SCAN single point with independent-particle optics (14 atoms, 84 k-points, 115 bands, k·p interpolation between the k-points): 91 s on 4 vCPUs (Intel Xeon).", "r²SCAN single point with independent-particle optics (14 atoms, 84 k-points, 1 k-point for the optics, 47 empty bands): 36 s on 4 vCPUs (Intel Xeon).", "Together these used 36 vCPU-minutes."]}}